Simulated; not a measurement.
{"formula": "La9CSb5O4", "space_group": "P4/n", "property": "band gap", "method": {"name": "HSE06, without phonons or spin–orbit coupling", "program": "dft", "known_error": "In our tests HSE06 closed several narrow gaps, of up to 0.3 eV, and an optical one of 0.75 eV. A zero can also be false where the real crystal has a lower symmetry."}, "notes": ["The calculation keeps the crystal's symmetry, so it could miss a gap that needs orbitals or charges to order, or atoms to pair."], "structure": {"origin_choice": 2, "cell": {"a": 10.494, "c": 9.477}, "sites": [["La", "2c", 0.25, 0.25, 0.182], ["La", "8g", 0.0235, 0.1711, 0.503], ["La", "8g", 0.046, 0.6458, 0.1603], ["C", "2c", 0.25, 0.25, 0.4316], ["Sb", "2c", 0.25, 0.25, 0.8178], ["Sb", "8g", 0.0561, 0.6522, 0.8019], ["O", "8g", 0.0236, 0.6281, 0.402]], "relaxed_in": "r²SCAN+rVV10", "starting_structure": "a calculated one from the Materials Project"}, "values": {"band_gap_eV": 0.0, "band_gap_with_spin_orbit_eV": null}, "ground_state": {"method": "r²SCAN+rVV10", "program": "dft", "energy_above_hull_meV_per_atom": 12, "band_gap_eV": 0.0, "band_gap_with_spin_orbit_eV": 0.0, "magnetic_order": "none"}, "notes_on_the_results": {"notes": ["HSE06 with spin–orbit coupling gave no result."]}, "run_times": {"this_property": ["HSE06 single point with band energies, 2 runs (38 atoms): 62 s (4 k-points, bands at 7 k-points) and 2.1 min (3×3×3 k-mesh, bands at 3 k-points) on 32 vCPUs (AMD EPYC).", "r²SCAN+SOC single point with band energies (38 atoms, 36 k-points, with a search for the band edges over many further k-points): 5.2 min on 16 vCPUs (AMD EPYC).", "The DFT code, check of an input that wasn't run, unfinished: 28 s on 32 vCPUs (Intel Xeon).", "Together these used 3.3 vCPU-hours."]}}